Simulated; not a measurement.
{"formula": "C12H13B2N", "space_group": "P-1", "property": "band gap", "method": {"name": "HSE06, without phonons or spin–orbit coupling, but for the values that name the coupling", "program": "dft", "known_error": ""}, "notes": ["Coordinates of k are in the reciprocal axes of the conventional cell."], "structure": {"cell": {"a": 6.802, "b": 8.803, "c": 9.078, "alpha": 69.05, "beta": 90.05, "gamma": 82.34}, "sites": [["C", "2i", 0.1778, 0.3779, 0.1577], ["C", "2i", 0.1912, 0.29, 0.3188], ["C", "2i", 0.1975, 0.296, 0.0502], ["C", "2i", 0.2253, 0.1187, 0.3699], ["C", "2i", 0.2304, 0.126, 0.1007], ["C", "2i", 0.2449, 0.0357, 0.2622], ["C", "2i", 0.2449, 1.0058, 0.6755], ["C", "2i", 0.2491, 0.9962, 0.5259], ["C", "2i", 0.2806, 0.8595, 0.3474], ["C", "2i", 0.2776, 0.8625, 0.8066], ["C", "2i", 0.3133, 0.7111, 0.787], ["C", "2i", 0.3141, 0.7046, 0.638], ["H", "2i", 0.0822, 0.7882, 0.1725], ["H", "2i", 0.0988, 0.6336, 0.4067], ["H", "2i", 0.1512, 0.511, 0.1146], ["H", "2i", 0.176, 0.3526, 0.4024], ["H", "2i", 0.1863, 0.3665, 0.9244], ["H", "2i", 0.217, 0.1252, 0.6862], ["H", "2i", 0.2453, 0.0651, 0.0159], ["H", "2i", 0.2764, 0.866, 0.9246], ["H", "2i", 0.3287, 0.6345, 0.2737], ["H", "2i", 0.3405, 0.5917, 0.6147], ["H", "2i", 0.3419, 0.5974, 0.8877], ["H", "2i", 0.4454, 0.3536, 0.5956], ["H", "2i", 0.4916, 0.2009, 0.8298], ["B", "2i", 0.1716, 0.7301, 0.2987], ["B", "2i", 0.4431, 0.7371, 0.2969], ["N", "2i", 0.2825, 0.845, 0.5111]], "relaxed_in": "r²SCAN+rVV10", "starting_structure": "a measured one from the Crystallography Open Database"}, "values": {"band_gap_eV": 3.36, "gap_type": "indirect", "valence_top_at": "zone-boundary point k = (0, 0, 0.5)", "conduction_bottom_at": "Γ", "least_direct_gap_eV": 3.42, "least_direct_gap_at": "zone-boundary point k = (0, 0.5, 0)", "band_gap_with_spin_orbit_eV": 3.36}, "ground_state": {"method": "r²SCAN+rVV10", "program": "dft", "energy_above_hull_meV_per_atom": 246, "band_gap_eV": 2.74, "magnetic_order": "none"}, "notes_on_the_results": {"notes": ["Spin–orbit coupling doesn't change the gap in r²SCAN on this structure, and so is taken not to change HSE06's.", "The remaining notes are on the crystal's structure and ground state.", "Its volume ends 6% smaller than in the measured structure from which it began. The calculation leaves out thermal and zero-point expansion."]}, "run_times": {"this_property": ["HSE06 single point with band energies (56 atoms, 24 k-points, bands at 4 k-points): 23 s on 32 vCPUs (Intel Xeon).", "r²SCAN single point, 2 runs (56 atoms): 4 s (24 k-points) and 9 s (80 k-points) on 16 vCPUs (AMD EPYC).", "r²SCAN single point with band energies, 2 runs (56 atoms, 24 k-points): 13 s (bands at 36 k-points) and 17 s (bands at 106 k-points) on 16 vCPUs.", "r²SCAN+SOC single point with band energies (56 atoms, 24 k-points, with a search for the band edges over many further k-points): 24 s on 16 vCPUs (Intel Xeon).", "Together these used 30 vCPU-minutes.", "Of these, the runs added for a study of the band edges with spin–orbit coupling (methods run: r²SCAN, r²SCAN+SOC) used 18 vCPU-minutes.", "A calculation may also rest on runs that weren't added for it."]}}